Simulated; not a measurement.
{"formula": "Cu2ZnIn", "space_group": "P4/mmm", "property": "orbital make-up of the electronic states", "method": {"name": "r²SCAN, with Löwdin's projections of the states", "program": "our DFT code", "known_error": "In our tests on 61 crystals, our DFT code and VASP agreed within 0.05 eV on a centre and 1 point on a share nine times in ten, but another choice of orbitals often changes a share by 10 to 60% of itself, and typically moves a centre by 0.1 eV, or by 0.3 for an early metal's d and 0.7 for a metal's p."}, "notes": ["Our DFT code projects the states on free atoms' orbitals, made orthogonal by Löwdin's method, and our own script averages over energy, so counts and shares are approximate.", "A shell's centre is the mean energy of the middle 80% of its filled states, over all its element's atoms, and its marks are the means around their 10% and 90% points. Its count includes its share of the bonds, so a formally empty shell has one too.", "In our tests against measurement (in arXiv:1505.05245 and arXiv:2007.11150), r²SCAN put the d states of Zn and Cd 1.6 to 3.2 eV too high.", "Energies are from the Fermi level, and states are counted down to −12 eV, or −17 for Zn 3d, In 5s and In 5p. A shell may have gaps between its marks, so its centre is a mean and needn't be a level. Weight in a distant band can pull a mark far out, and the centre too.", "Densities of states are of both spins, and are converged to about 5%, except beside narrow peaks and in dips. Those at the Fermi level are averaged over about 0.1 eV, so beside a steep edge they take in its tail.", "These states are calculated without spin–orbit coupling, which would split In 5p."], "caution": "Some of these results are doubtful; see the notes after them.", "structure": {"cell": {"a": 3.059, "c": 6.189}, "sites": [["Cu", "2g", 0, 0, 0.2134], ["Zn", "1c", 0.5, 0.5, 0], ["In", "1d", 0.5, 0.5, 0.5]], "relaxed_in": "r²SCAN", "starting_structure": "a calculated one from the Alexandria database"}, "values": {"filled_shells": {"Cu 3d": {"electrons_per_atom": 9.8, "centre_eV": -3.64, "lower_mark_eV": -4.7, "upper_mark_eV": -2.8}, "Zn 3d": {"electrons_per_atom": 10.0, "centre_eV": -7.95, "lower_mark_eV": -8.3, "upper_mark_eV": -7.4}, "In 5s": {"electrons_per_atom": 1.2, "centre_eV": -6.56, "lower_mark_eV": -10.1, "upper_mark_eV": -1.6}, "In 5p": {"electrons_per_atom": 2.7, "centre_eV": -4.19, "lower_mark_eV": -8.6, "upper_mark_eV": -0.9}}, "states_at_the_fermi_level_per_eV_per_atom": 0.17, "mean_states_per_eV_per_atom_in_ranges_from_the_fermi_level": {"−1.5 to 0 eV": 0.25, "−0.3 to 0 eV": 0.19, "0 to 0.3 eV": 0.17, "0 to 1.5 eV": 0.24}, "shares_at_the_fermi_level_percent": {"In 5p": 34, "Cu 3d": 13, "In 5s": 10, "Zn 3d": 1, "the rest": 43}, "states_at_the_fermi_level_per_eV_per_atom_of_its_element": {"Cu 3d": 0.044, "Zn 3d": 0.005, "In 5s": 0.064, "In 5p": 0.23}}, "ground_state": {"method": "r²SCAN", "program": "our DFT code", "energy_above_hull_meV_per_atom": 77, "magnetic_order": "none"}, "notes_on_the_results": {"notes": ["Within 1.5 eV of the Fermi level the density of states, per eV and atom and averaged over about 0.1 eV, is highest (0.37) at +1.40 eV. Within 1.5 eV of the Fermi level it is lowest (0.16) at +0.15 eV.", "The rest of the states lies in shells that aren't named, such as most elements' outer s, or in no orbital, as between the atoms. At the Fermi level it is so large that the named shells are a poor description. Most metals' empty p shells aren't projected on, so their neighbours' counts and shares take in part of that weight.", "The remaining notes are on the crystal's structure and ground state.", "The crystal's relaxation began in space group Pmmm with 4 atoms in the primitive cell, and ended within 0.03 Å of the higher symmetry of space group P4/mmm."]}, "run_times": {"this_property": ["Our DFT code, r²SCAN single point with density of states (4 atoms, 864 k-points, 4,851-point k-mesh for the density of states): 41 s on 4 vCPUs (Intel Xeon)."]}}